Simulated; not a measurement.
{"formula": "NbCo", "space_group": "R-3m", "property": "relaxed structure and formation energy", "method": {"name": "r²SCAN", "program": "dft", "known_error": "On magnetic metals in our tests, it missed measured formation enthalpies by 0.08 eV per atom and volumes by 2% on average. Its competing phases and elements may have used any of our builds. Put on one zero, their energies agreed within 0.13 meV per atom in nine of ten, but about one magnetic run in fifty ended in another state."}, "notes": ["A learned potential took the relaxation's first steps, and DFT finished it. No distortion of lower symmetry was looked for, except any that an order of spins or orbitals brings, so the crystal may be unstable against one.", "The hull is built from a list of measured and predicted phases of these elements, in the same method. Most of those were relaxed by a learned potential and then loosely by DFT, which in a few left the potential's cell as it was.", "In our tests the cohesive energies of 22 transition metals missed by 0.4 eV per atom on average, and a compound carries its elements' errors in proportion.", "The states at the Fermi level are averaged over about 0.1 eV.", "A label such as Nb1 counts that element's sites, in the structure's order.", "The formation energy is relative to bcc Nb and ferromagnetic fcc Co (lower in r²SCAN than its usual form).", "r²SCAN puts the magnetic metals Cr, Fe and Co too low in energy beside many of their compounds, so one that has been made can seem unstable, most of all where that element is among its competing phases. In our tests, the formation energies of CoSb, Co₂P, Zr₂Co, HfCo₂, FeGe, FeSi and Cr₃Si lay about 0.1 to 0.2 eV per atom above measured ones, but those of Pt's alloys with Cr or Fe (CrPt₃, FePt, FePt₃ and Fe₃Pt) lay about as far below.", "r²SCAN can give a metal moments that are too large, or that the real one lacks, and can choose the wrong order."], "caution": "Some of these results are doubtful; see the notes after them.", "values": {"formation_energy_eV_per_atom": -0.075, "energy_above_hull_meV_per_atom": 53, "cohesive_energy_eV_per_atom": 5.65, "band_gap_eV": 0.0, "states_at_fermi_level_per_eV_per_atom": 0.88, "unenhanced_sommerfeld_coefficient_mJ_per_K2_per_mol_of_atoms": 2.08, "density_g_per_cm3": 8.94, "volume_Å3_per_atom": 14.11, "magnetic_order": "ferrimagnetic", "kind_of_order_is_decided_in_this_method": false, "net_moment_μB_per_formula_unit": 0.23, "dimensions_of_bonding": 3, "is_polar": false, "nearest_neighbours_Å": {"Co–Co": 2.41, "Nb–Co": 2.53, "Nb–Nb": 2.57}, "neighbours": {"Nb1": "6 Co at 2.53 Å and 6 Nb at 2.87 Å [icosahedron]", "Nb2 and Nb7": "6 Co at 2.73 to 2.78 Å and 9 Nb at 2.85 to 3.13 Å", "Nb3": "12 Co (3 at 2.68, 3 at 2.87 and 6 at 2.95 Å) and 4 Nb (1 at 2.70 and 3 at 2.92 Å)", "Nb4 and Nb5": "8 Nb (2 at 2.57 to 2.74 and 6 at 3.11 to 3.13 Å) and 6 Co at 2.68 to 2.69 Å", "Nb6": "7 Nb (1 at 2.74, 3 at 2.87 and 3 at 2.94 Å) and 9 Co (3 at 2.80 and 6 at 2.99 Å)", "Co1": "6 Co at 2.41 Å and 6 Nb at 2.87 Å [icosahedron]", "Co2": "4 Co (2 at 2.41 and 2 at 2.53 Å) and 8 Nb at 2.53 to 2.99 Å [icosahedron]", "Co3": "5 Co (1 at 2.41, 2 at 2.46 and 2 at 2.47 Å) and 7 Nb at 2.68 to 2.95 Å [icosahedron]"}, "lowest_mixture_of_other_formulas": [{"formula": "Nb6Co7", "space_group": "R-3m", "share_of_atoms": 0.812, "formation_energy_eV_per_atom": -0.081, "structure_is_from": "the Materials Project"}, {"formula": "Nb2Co", "space_group": "I4/mcm", "share_of_atoms": 0.188, "formation_energy_eV_per_atom": -0.094, "structure_is_by_analogy": true}], "energy_above_that_mixture_meV_per_atom": 8}, "structure": {"cell": {"a": 4.932, "c": 52.251}, "sites": [["Nb", "3a", 0, 0, 0], ["Nb", "6c", 0, 0, 0.0838], ["Nb", "6c", 0, 0, 0.1729], ["Nb", "6c", 0, 0, 0.2246], ["Nb", "6c", 0, 0, 0.2739], ["Nb", "6c", 0, 0, 0.3263], ["Nb", "6c", 0, 0, 0.4179], ["Co", "3b", 0, 0, 0.5], ["Co", "18h", 0.1626, 0.8374, 0.6272], ["Co", "18h", 0.1668, 0.8332, 0.1294]], "relaxed_in": "r²SCAN", "before_relaxation": {"source": "a guess, made by putting other elements into another crystal's structure, and relaxing or resizing it with learned potentials", "space_group": "R-3m", "cell": {"a": 4.925, "c": 52.561}, "sites": [["Nb", "3a", 0, 0, 0], ["Nb", "6c", 0, 0, 0.0826], ["Nb", "6c", 0, 0, 0.1733], ["Nb", "6c", 0, 0, 0.2257], ["Nb", "6c", 0, 0, 0.2755], ["Nb", "6c", 0, 0, 0.3267], ["Nb", "6c", 0, 0, 0.4159], ["Co", "3b", 0, 0, 0.5], ["Co", "18h", 0.1628, 0.8372, 0.6277], ["Co", "18h", 0.1648, 0.8352, 0.1289]]}}, "notes_on_the_results": {"notes": ["The crystal lies 53 meV per atom above another structure of this formula, one built by analogy with a form of NbRh, in space group Pm-3m. That structure has a formation energy of −0.128 eV per atom and 14.6 Å³ per atom, and is listed with 6 atoms in its primitive cell. On its own mesh of k-points, that structure's gap is zero in r²SCAN.", "The magnetic order is undecided, since the lowest states are too close to rank with confidence.", "In its magnetic order, a distortion strains the crystal by up to 2.2% and shifts atoms by up to 0.09 Å, which is averaged out in the structure that is given."]}, "run_times": {"relaxation_and_ground_state": ["The learned potential PET-OMat, first guess at the structure, which DFT may not use (26 atoms): 14 s on 4 vCPUs (AMD EPYC).", "r²SCAN single point, 2 runs (26 atoms): 26 s (98 k-points, light settings) and 48 s (25 k-points, spin-polarised) on 4 vCPUs (Intel Xeon).", "r²SCAN single point, 83 runs (spin-polarised): from 20 s to 24 min (both of those: 26 atoms, 98 k-points, light settings) on 16 vCPUs, summing to 2.8 h.", "r²SCAN relaxation, 10 runs (spin-polarised): from 62 s (26 atoms, 128 k-points, 7 steps) to 17 min (26 atoms, 128 k-points, 10 steps) on 16 vCPUs, summing to 43 min.", "r²SCAN single point with band energies (26 atoms, 240 k-points, bands at 182 k-points, spin-polarised): 3.8 min on 16 vCPUs (Intel Xeon).", "Together these used 57 vCPU-hours."]}}